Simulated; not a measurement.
{"formula": "NbN", "space_group": "Fm-3m", "property": "orbital make-up of the electronic states", "method": {"name": "r²SCAN, with Löwdin's projections of the states", "program": "our DFT code", "known_error": "In our tests on 61 crystals, our DFT code and VASP agreed within 0.05 eV on a centre and 1 point on a share nine times in ten, but another choice of orbitals often changes a share by 10 to 60% of itself, and typically moves a centre by 0.1 eV, or by 0.3 for an early metal's d and 0.7 for a metal's p."}, "notes": ["Our DFT code projects the states on free atoms' orbitals, made orthogonal by Löwdin's method, and our own script averages over energy, so counts and shares are approximate.", "A shell's centre is the mean energy of the middle 80% of its filled states, over all its element's atoms, and its marks are the means around their 10% and 90% points. Its count includes its share of the bonds, so a formally empty shell has one too.", "What a shell has below the lowest energy that is counted, as in the 2s bands of N, O and F, is left out, so its count can be short.", "Energies are from the Fermi level, and states are counted down to −12 eV. A shell may have gaps between its marks, so its centre is a mean and needn't be a level. Weight in a distant band can pull a mark far out, and the centre too.", "Densities of states are of both spins, and are converged to about 5%, except beside narrow peaks and in dips. Those at the Fermi level are averaged over about 0.1 eV, so beside a steep edge they take in its tail.", "The rest of the states lies in shells that aren't named, such as most elements' outer s, or in no orbital, as between the atoms. Most metals' empty p shells aren't projected on, so their neighbours' counts and shares take in part of that weight.", "The remaining notes are on the crystal's structure and ground state.", "A real form can lie above another if it is made at high pressure or temperature. DFT can also misrank two forms, as r²SCAN puts rutile above anatase, and hcp Co above bcc."], "caution": "The crystal's structure or ground state is in some doubt; see the notes after the results.", "structure": {"cell": {"a": 4.411}, "sites": [["Nb", "4a", 0, 0, 0], ["N", "4b", 0.5, 0.5, 0.5]], "relaxed_in": "r²SCAN", "starting_structure": "a measured one from the Crystallography Open Database"}, "values": {"filled_shells": {"Nb 4d": {"electrons_per_atom": 3.5, "centre_eV": -4.46, "lower_mark_eV": -7.7, "upper_mark_eV": -0.5}, "N 2p": {"electrons_per_atom": 4.1, "centre_eV": -6.36, "lower_mark_eV": -8.0, "upper_mark_eV": -3.4}}, "states_at_the_fermi_level_per_eV_per_atom": 0.43, "mean_states_per_eV_per_atom_in_ranges_from_the_fermi_level": {"−1.5 to 0 eV": 0.38, "−0.3 to 0 eV": 0.45, "0 to 0.3 eV": 0.47, "0 to 1.5 eV": 0.66}, "shares_at_the_fermi_level_percent": {"Nb 4d": 81, "N 2p": 15, "the rest": 4}, "states_at_the_fermi_level_per_eV_per_atom_of_its_element": {"Nb 4d": 0.69, "N 2p": 0.13}}, "ground_state": {"method": "r²SCAN", "program": "our DFT code", "energy_above_hull_meV_per_atom": 231, "magnetic_order": "none"}, "notes_on_the_results": {"notes": ["Within 1.5 eV of the Fermi level the density of states, per eV and atom and averaged over about 0.1 eV, is highest (1.03) at the upper end of that range. Within 1.5 eV of the Fermi level it is lowest (0.30) at the lower end of that range.", "The remaining notes are on the crystal's structure and ground state.", "The crystal lies 231 meV per atom above another structure of this formula, one built by analogy with a form of TaN, in space group P-62m.", "Another structure of this formula, one from the Materials Project in space group P-6m2, lies 225 meV per atom below the crystal."]}, "run_times": {"this_property": ["Our DFT code, r²SCAN single point with density of states (2 atoms, 14×14×14 k-mesh, 26×26×26 k-mesh for the density of states): 3 s on 4 vCPUs (AMD EPYC)."]}}